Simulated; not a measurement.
{"material": "amorphous Hf₇₄Zr₁₈La₈ oxynitride with 37% N", "family": "amorphous high-κ oxides", "design": {"base": "Hf", "second": "La", "second_percent": 8, "third": "Zr", "third_percent": 18, "fourth": null, "fourth_percent": 0, "nitrogen": 37}, "nominal_atomic_percent": {"Hf": 27.88, "La": 3.01, "N": 23.06, "O": 39.26, "Zr": 6.78}, "method": "One cell of this glass, which learned potentials quenched from the melt and DFT then relaxed. One cell's values scatter about the glass's. Springs kept the hot anions from pairing. So fast a quench leaves more disorder than a real glass has, and the composition may really crystallise or unmix. VASP then calculated the cells in r²SCAN+rVV10 at one k-point, without spin. A cell counts as relaxed if no force is over 0.15 eV/Å. A learned potential proposes how the ions follow a strain or a field, and directions in which it slides are pinned. That can leave one cell's modulus a fifth too high. The moduli are Voigt's averages, an upper bound. Neighbours are counted within 1.32 times the cation's usual distance to its three nearest anions, and their means are over the cations. The mean bond length averages each kind of bond's median. The formation energy is from the elements' crystals and molecules, whose runs had their own cutoff and k-meshes, with no correction. The electrons' responses are plain r²SCAN's. The spectrum is of independent electrons on a finer mesh, with the empty bands raised by HSE06's shift. Tauc's line is fitted where α is 30,000 to 200,000 per cm, and no gap is given where it ends well below the cells' lowest transitions. The index is at 633 nm, from ε∞ in a finite field, with that spectrum's dispersion.", "check_against_measurements": {"summary": "Against measurements on dense films and bulk glasses of oxides and oxynitrides, this method's mean error, and its root-mean-square error in a change, were: density 1% low and 5% (45 cases); Young's modulus 18% low and 21% (29 cases); index 1% high and 3% (34 cases); dielectric constant κ 3% low and 37% (76 cases); Tauc gap 13% low and 23% (31 cases, and 1 with no value). Over amorphous materials of all sorts, they were 1% high and 2% for 50 bond lengths, and 1% high and 13% for 53 coordination numbers. No formation energy or thermal conductivity was compared.", "properties": {"density": {"bar": "met", "least_change_taken_as_resolved": "12%"}, "Young's modulus": {"bar": "missed, with an error in a change of 21% (23% among films), against a bar of 11% and 64% for predicting no change", "least_change_taken_as_resolved": "26%"}, "refractive index": {"bar": "missed, with an error in a change of 4.1% among films, against a bar of 3.5% and 19% for predicting no change", "least_change_taken_as_resolved": "7%"}, "dielectric constant κ": {"bar": "missed, with an error in a change of 37% (45% among films), against a bar of 15% and 90% for predicting no change", "least_change_taken_as_resolved": "57%"}, "Tauc gap": {"bar": "missed, with an error in a change of 23%, against a bar of 9% and 39% for predicting no change", "least_change_taken_as_resolved": "26%"}, "mean bond length": {"bar": "missed, with an error in a change of 2.7% among films, against a bar of 2% and 22% for predicting no change", "least_change_taken_as_resolved": "4%"}, "mean coordination number": {"bar": "missed, with an error in a change of 13% (15% among films), against a bar of 10% and 69% for predicting no change", "least_change_taken_as_resolved": "17%"}}}, "atoms_in_the_cell": {"Hf": 28, "La": 3, "N": 23, "O": 40, "Zr": 7}, "density_g_per_cm3": 8.68, "youngs_modulus_gpa": 147.612, "mean_coordination": 5.974, "mean_bond_length_angstrom": 2.161, "formation_energy_ev_per_atom": -2.952, "static_dielectric_constant": 21.67, "refractive_index": 2.375, "tauc_gap_ev": 3.607, "bulk_modulus_gpa": 146.53, "shear_modulus_gpa": 55.406, "electronic_dielectric_constant": 5.336, "hse06_gap_between_levels_at_gamma_ev": 3.182, "failures": [], "structure_from_the_learned_potential": {"cubic_cell_side_angstrom": 11.037, "positions_angstrom": {"Hf": [[4.267, 2.648, 3.527], [2.357, 4.571, 1.428], [3.13, 5.248, 5.244], [9.192, 0.525, 7.76], [6.781, 1.135, 10.108], [9.193, 10.65, 0.497], [1.261, 9.719, 9.063], [0.995, 7.877, 5.828], [4.01, 7.207, 10.631], [5.693, 4.09, 10.371], [0.499, 9.999, 3.404], [0.706, 1.874, 2.192], [0.868, 1.889, 9.461], [3.584, 1.931, 0.146], [6.321, 9.209, 7.946], [9.034, 7.174, 8.441], [8.814, 8.248, 2.75], [0.192, 4.946, 4.115], [3.815, 10.173, 5.2], [0.342, 7.657, 0.283], [7.039, 0.241, 4.697], [7.557, 7.085, 0.248], [5.16, 5.591, 2.126], [7.635, 4.075, 4.155], [3.575, 7.505, 7.52], [9.766, 1.803, 4.907], [8.059, 2.248, 1.713], [6.665, 5.48, 6.726]], "La": [[5.132, 2.052, 7.262], [1.286, 5.206, 8.665], [9.996, 4.578, 0.621]], "N": [[9.895, 1.577, 1.17], [3.366, 6.463, 1.47], [7.498, 3.158, 10.771], [4.267, 3.811, 0.848], [1.586, 6.48, 4.162], [7.429, 9.289, 4.132], [2.239, 0.295, 10.115], [9.585, 7.011, 1.279], [2.062, 9.297, 4.551], [2.21, 8.44, 10.395], [4.84, 8.731, 6.255], [1.965, 2.798, 8.098], [8.933, 0.066, 5.686], [2.047, 6.273, 6.72], [4.959, 2.219, 9.709], [5.778, 6.053, 0.127], [7.102, 0.546, 1.051], [10.288, 8.437, 4.32], [7.931, 1.92, 3.818], [0.399, 1.069, 4.07], [4.636, 9.168, 3.431], [0.537, 3.99, 2.442], [2.031, 8.927, 7.364]], "O": [[8.553, 9.603, 7.781], [1.648, 2.875, 0.095], [5.06, 0.819, 4.126], [3.748, 3.158, 5.45], [10.362, 3.384, 9.42], [9.78, 9.953, 2.3], [0.02, 0.258, 8.504], [1.062, 5.669, 0.175], [2.776, 2.125, 2.319], [8.403, 4.24, 2.272], [7.33, 7.641, 6.693], [5.929, 10.724, 9.094], [7.528, 8.049, 9.495], [1.339, 3.937, 5.319], [9.572, 3.964, 4.833], [3.119, 0.726, 6.282], [3.303, 4.476, 3.276], [7.149, 5.969, 4.757], [10.789, 7.096, 9.385], [1.339, 11.02, 1.787], [4.647, 8.926, 0.561], [8.654, 5.373, 7.499], [8.538, 5.707, 10.033], [6.329, 4.444, 8.47], [4.717, 5.928, 6.511], [4.331, 0.316, 1.118], [8.661, 0.349, 9.758], [4.952, 8.076, 8.92], [10.54, 1.999, 6.742], [1.397, 8.569, 1.926], [6.64, 3.64, 5.919], [10.667, 9.5, 10.621], [3.355, 6.011, 9.155], [4.455, 6.506, 3.986], [10.239, 7.722, 6.852], [7.76, 2.013, 8.105], [5.868, 3.806, 3.066], [6.764, 7.076, 2.371], [7.694, 9.08, 1.033], [6.189, 0.024, 6.476]], "Zr": [[8.891, 8.971, 5.779], [5.925, 7.838, 4.63], [5.795, 9.937, 1.78], [2.714, 10.025, 0.643], [1.669, 2.124, 6.252], [2.902, 7.745, 3.141], [8.413, 3.81, 8.876]]}}, "structure_relaxed_by_dft": {"cubic_cell_side_angstrom": 11.03, "positions_angstrom": {"Hf": [[4.271, 2.642, 3.536], [2.36, 4.581, 1.421], [3.15, 5.24, 5.228], [9.174, 0.502, 7.758], [6.781, 1.135, 10.098], [9.186, 10.638, 0.51], [1.224, 9.697, 9.069], [0.972, 7.849, 5.823], [4.027, 7.202, 10.616], [5.679, 4.107, 10.346], [0.486, 9.984, 3.398], [0.731, 1.864, 2.175], [0.841, 1.892, 9.464], [3.572, 1.929, 0.11], [6.309, 9.231, 7.947], [9.029, 7.215, 8.441], [8.795, 8.209, 2.749], [0.176, 4.948, 4.105], [3.782, 10.171, 5.161], [0.342, 7.65, 0.306], [7.041, 0.235, 4.693], [7.543, 7.089, 0.24], [5.163, 5.581, 2.142], [7.637, 4.065, 4.169], [3.561, 7.53, 7.524], [9.785, 1.788, 4.911], [8.047, 2.245, 1.721], [6.662, 5.494, 6.725]], "La": [[5.138, 2.021, 7.264], [1.28, 5.219, 8.661], [9.987, 4.569, 0.621]], "N": [[9.889, 1.588, 1.16], [3.373, 6.461, 1.47], [7.496, 3.164, 10.749], [4.241, 3.819, 0.826], [1.595, 6.45, 4.156], [7.417, 9.266, 4.144], [2.208, 0.309, 10.137], [9.581, 6.991, 1.264], [2.035, 9.258, 4.548], [2.222, 8.446, 10.394], [4.813, 8.78, 6.259], [1.968, 2.806, 8.114], [8.968, 0.038, 5.671], [2.06, 6.263, 6.703], [4.961, 2.236, 9.681], [5.772, 6.052, 0.143], [7.122, 0.538, 1.052], [10.269, 8.363, 4.308], [7.942, 1.909, 3.827], [0.425, 1.065, 4.065], [4.623, 9.175, 3.433], [0.552, 3.978, 2.446], [1.984, 8.904, 7.37]], "O": [[8.571, 9.543, 7.79], [1.631, 2.874, 0.102], [5.072, 0.822, 4.168], [3.764, 3.183, 5.459], [10.346, 3.401, 9.419], [9.773, 9.916, 2.302], [0.009, 0.254, 8.512], [1.06, 5.68, 0.165], [2.795, 2.112, 2.325], [8.411, 4.243, 2.286], [7.275, 7.652, 6.654], [5.87, 10.742, 9.088], [7.484, 8.051, 9.482], [1.345, 3.94, 5.304], [9.571, 3.95, 4.857], [3.132, 0.745, 6.252], [3.354, 4.471, 3.258], [7.142, 5.962, 4.733], [10.781, 7.124, 9.382], [1.338, 10.994, 1.793], [4.654, 8.912, 0.565], [8.631, 5.408, 7.504], [8.52, 5.716, 10.025], [6.316, 4.465, 8.454], [4.735, 6.002, 6.467], [4.358, 0.331, 1.077], [8.625, 0.283, 9.743], [4.937, 8.101, 8.92], [10.535, 1.988, 6.757], [1.37, 8.555, 1.929], [6.636, 3.644, 5.926], [10.654, 9.484, 10.622], [3.367, 6.001, 9.142], [4.444, 6.512, 3.976], [10.227, 7.709, 6.848], [7.764, 2.003, 8.118], [5.889, 3.76, 3.038], [6.768, 7.093, 2.368], [7.697, 9.075, 1.025], [6.303, 0.026, 6.521]], "Zr": [[8.882, 8.957, 5.766], [5.911, 7.821, 4.673], [5.805, 9.925, 1.773], [2.727, 10.017, 0.641], [1.68, 2.145, 6.254], [2.887, 7.731, 3.127], [8.408, 3.822, 8.864]]}}, "run_times": ["melt and quench on the learned potential PET-MAD-S 1.6 (with VASP's single points, to correct its pressure), 6 runs (98 to 101 atoms): 7,069 to 14,544 s each on 4 vCPUs (AMD EPYC).", "r²SCAN+rVV10 relaxation in VASP, 6 runs (98 to 101 atoms): 674 to 3,944 s each on 16 vCPUs (AMD EPYC).", "r²SCAN response to a field in VASP, 4 runs (98 to 101 atoms): 1,855 to 3,583 s each on 16 vCPUs (AMD EPYC, Intel Xeon).", "r²SCAN+rVV10 force constants in VASP, 4 runs (98 to 101 atoms): 828 to 904 s each on 16 vCPUs (AMD EPYC).", "r²SCAN+rVV10 elastic constants in VASP, 6 runs (98 to 101 atoms): 1,246 to 3,095 s each on 16 vCPUs (AMD EPYC, Intel Xeon).", "HSE06 levels in VASP, 4 runs (98 to 101 atoms): 261 to 529 s each on 16 vCPUs (AMD EPYC, Intel Xeon).", "r²SCAN optical spectrum in VASP, 4 runs (98 to 101 atoms): 681 to 1,295 s each on 16 vCPUs (AMD EPYC, Intel Xeon)."]}